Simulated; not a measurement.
{"formula": "CdGa2Br6", "space_group": "C2/c", "property": "orbital make-up of the electronic states", "method": {"name": "r²SCAN+rVV10, with Löwdin's projections of the states", "program": "our DFT code", "known_error": "In our tests on 61 crystals, our DFT code and VASP agreed within 0.05 eV on a centre and 1 point on a share nine times in ten, but another choice of orbitals often changes a share by 10 to 60% of itself, and typically moves a centre by 0.1 eV, or by 0.3 for an early metal's d and 0.7 for a metal's p."}, "notes": ["Our DFT code projects the states on free atoms' orbitals, made orthogonal by Löwdin's method, and our own script averages over energy, so counts and shares are approximate.", "A shell's centre is the mean energy of the middle 80% of its filled states, over all its element's atoms, and its marks are the means around their 10% and 90% points. Its count includes its share of the bonds, so a formally empty shell has one too.", "In our tests against measurement (in arXiv:1505.05245 and arXiv:2007.11150), r²SCAN put the d states of Zn and Cd 1.6 to 3.2 eV too high.", "Energies are from the valence-band top, and states are counted down to −17 eV. A shell may have gaps between its marks, so its centre is a mean and needn't be a level. Weight in a distant band can pull a mark far out, and the centre too.", "The shares of the highest filled and the lowest empty state are means over any states that are degenerate with them. Those within 0.3 eV can differ, since a flatter band nearby can outweigh that state.", "The rest of the states lies in shells that aren't named, such as most elements' outer s, or in no orbital, as between the atoms. Most metals' empty p shells aren't projected on, so their neighbours' counts and shares take in part of that weight.", "These states are calculated without spin–orbit coupling, which would split Br 4p.", "The remaining notes are on the crystal's structure and ground state.", "The gap of a halide in r²SCAN+rVV10 is typically 25 to 35% too narrow, by our tests."], "caution": "The crystal's structure or ground state is in some doubt; see the notes after the results.", "structure": {"cell": {"a": 14.5, "b": 11.536, "c": 6.704, "beta": 102.04}, "sites": [["Cd", "4e", 0, 0.06, 0.25], ["Ga", "8f", 0.084, 0.4254, 0.2608], ["Br", "8f", 0.1124, 0.0941, 0.6056], ["Br", "8f", 0.1676, 0.4199, 0.6212], ["Br", "8f", 0.1277, 0.2587, 0.1095]], "relaxed_in": "r²SCAN+rVV10", "starting_structure": "a calculated one from the Alexandria database"}, "values": {"filled_shells": {"Cd 4d": {"electrons_per_atom": 10.0, "centre_eV": -6.97, "lower_mark_eV": -7.1, "upper_mark_eV": -6.8}, "Ga 4s": {"electrons_per_atom": 1.1, "centre_eV": -6.24, "lower_mark_eV": -12.4, "upper_mark_eV": -1.8}, "Ga 4p": {"electrons_per_atom": 1.7, "centre_eV": null, "lower_mark_eV": null, "upper_mark_eV": -1.0}, "Br 4p": {"electrons_per_atom": 5.4, "centre_eV": -1.82, "lower_mark_eV": -4.2, "upper_mark_eV": -0.3}}, "shares_within_0.3_eV_of_the_valence_band_top_percent": {"Br 4p": 93, "Ga 4p": 2, "Cd 4d": 2, "Ga 4s": 2, "the rest": 1}, "shares_within_0.3_eV_of_the_conduction_band_bottom_percent": {"Ga 4s": 45, "Br 4p": 37, "Ga 4p": 8, "the rest": 9}, "shares_of_the_highest_filled_state_percent": {"Br 4p": 88, "Ga 4p": 6, "Ga 4s": 4, "Cd 4d": 1, "the rest": 1}, "shares_of_the_lowest_empty_state_percent": {"Ga 4s": 44, "Br 4p": 36, "Ga 4p": 10, "the rest": 10}}, "ground_state": {"method": "r²SCAN+rVV10", "program": "our DFT code", "energy_above_hull_meV_per_atom": 38, "magnetic_order": "none"}, "notes_on_the_results": {"notes": ["Part of Ga 4p lies far down, among the s bands, which pull its lower mark down to −14.9 eV, and can pull its centre too, which comes out at −5.05 eV, so neither is given as a value.", "The remaining notes are on the crystal's structure and ground state.", "The crystal's relaxation moved far from the starting structure."]}, "run_times": {"this_property": ["Our DFT code, r²SCAN+rVV10 single point with density of states (18 atoms, 36 k-points, 441-point k-mesh for the density of states): 1.8 min on 16 vCPUs (Intel Xeon)."]}}